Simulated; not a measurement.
{"formula": "BaO", "space_group": "Fm-3m", "property": "the optical frequencies, with the atoms that move in each", "method": {"name": "lattice dynamics at Γ, starting from the crystal as relaxed in optB88-vdW", "program": "VASP 6.6.1", "run_in": "optB88-vdW", "as_run": ["VASP calculated the vibrations at Γ from displacements in optB88-vdW, for the relaxed crystal."], "in_general": "The harmonic frequencies at the zone centre of the primitive cell are calculated in the ground state's own method and magnetic order, for a metal or an insulator. They leave out the longitudinal shift, anharmonicity and the rest of the zone, so they can't show that a crystal is stable. Against 15 or more crystals' measurements, r²SCAN's and HSE06's highest frequency was typically 2 or 3% off, more if soft. Our DFT code gives the force constants, or VASP the forces on displaced atoms, from which our own scripts take them. The scripts impose the crystal's symmetry and the acoustic sum rule, and find the modes."}, "notes": ["VASP calculated the vibrations at Γ from displacements in optB88-vdW, for the relaxed crystal."], "structure": {"cell": {"a": 5.541}, "sites": [["Ba", "4a", 0, 0, 0], ["O", "4b", 0.5, 0.5, 0.5]], "relaxed_in": "optB88-vdW", "starting_structure": "a measured one from the Crystallography Open Database"}, "values": {"lowest_optical_vibration_at_Γ_in_cm⁻¹": 108, "highest_vibration_at_Γ_without_the_longitudinal_shift_in_cm⁻¹": 108}, "notes_on_the_results": {"notes": ["Optical vibrations at Γ in cm⁻¹: 108 (×3). Its kinetic energy is 90% O and 10% Ba. In a polar crystal these are the transverse frequencies.", "Each element's frequency in cm⁻¹, if one of its atoms moved in every primitive cell, all in step, with the other atoms held, as a root mean square over sites and directions: Ba 35 and O 103. That leaves out the forces between an atom and its own copies, the nearest 3.9 Å away, so an atom that moved alone could be far faster. The root mean square of all the frequencies at Γ, with the three acoustic ones as zero, is 77 cm⁻¹."]}, "run_times": {"this_calculation": ["VASP, optB88-vdW forces in one displaced cell for Γ phonons, 2 runs (2 atoms, 7×7×7 k-mesh): 24 to 30 s each on 16 vCPUs (AMD EPYC)."]}}